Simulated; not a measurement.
{"formula": "La5Ir2Ge", "space_group": "I4/mcm", "property": "electric field gradients and quadrupole couplings", "method": {"name": "r²SCAN", "program": "dft", "known_error": "These runs use's own PAW data, which differ from the ground state's."}, "notes": ["The gradients are for atoms at rest. Vzz is the tensor's principal value of largest size. A coupling is the size of eQVzz/h, for the isotope's tabulated quadrupole moment Q (Stone, IAEA, INDC(NDS)-0833, 2021). A site's number counts its element's sites in the structure's order.", "Spin–orbit coupling is left out, which can move the gradients at and beside Ir. In our tests it moved some heavy elements' by next to nothing, and Bi's in Bi₂Se₃ by over half."], "caution": "Some of these results are doubtful; see the notes after them.", "values": {"sites": {"La1": {"Vzz_1e21_V_per_m2": -0.83, "asymmetry": 0.0, "isotope": "139La", "quadrupole_coupling_size_MHz": 4.14, "highest_NQR_line_MHz": 0.887}, "La2": {"Vzz_1e21_V_per_m2": 8.13, "asymmetry": 0.72, "isotope": "139La", "quadrupole_coupling_size_MHz": 40.5, "highest_NQR_line_MHz": 8.19}, "Ir": {"Vzz_1e21_V_per_m2": -12.3, "asymmetry": 0.34, "Vzz_axis": "at right angles to c (towards a neighbouring Ir)", "isotope": "191Ir", "quadrupole_coupling_size_MHz": 243, "highest_NQR_line_MHz": 124}, "Ge": {"Vzz_1e21_V_per_m2": -2.9, "asymmetry": 0.0, "isotope": "73Ge", "quadrupole_coupling_size_MHz": 13.7, "highest_NQR_line_MHz": 2.29}}}, "structure": {"cell": {"a": 8.053, "c": 13.623}, "sites": [["La", "4c", 0, 0, 0], ["La", "16l", 0.1634, 0.6634, 0.1382], ["Ir", "8h", 0.3624, 0.8624, 0], ["Ge", "4a", 0, 0, 0.25]], "relaxed_in": "r²SCAN", "starting_structure": "a calculated one from the Alexandria database"}, "ground_state": {"method": "r²SCAN", "program": "dft", "energy_above_hull_meV_per_atom": 27, "magnetic_order": "none"}, "notes_on_the_results": {"notes": ["By Löwdin's projections in the DFT code, Ir's d orbitals hold 8.05 electrons, and dxy + dx²−y² − (dxz + dyz)/2 − dz² is +0.06, with z along the axis of Vzz. These counts move charge from anions to cations, so they compare only between sites with like neighbours, and to about 0.03 electron. A positive imbalance makes Vzz more positive, but uneven p orbitals, which aren't counted, often outweigh it.", "The gradient at Ir is less sure than the known error says.", "At La1, La2 and Ge, a coarser mesh of k-points may change the gradient by up to a quarter, or by 0.04 × 10²¹ V/m² where it is small."]}, "run_times": {"this_property": ["r²SCAN single point with electric field gradients (16 atoms, 432 k-points): 4.1 min on 4 vCPUs (Intel Xeon).", "r²SCAN single point with electric field gradients on a coarser k-mesh as a check (16 atoms, 200 k-points): 51 s on 4 vCPUs (Intel Xeon).", "r²SCAN single point (16 atoms, 200 k-points): 37 s on 4 vCPUs (AMD EPYC).", "Together these used 22 vCPU-minutes."]}}